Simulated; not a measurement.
{"formula": "Cr3Pd12Ag", "space_group": "P4/mmm", "property": "Bader charges", "method": {"name": "r²SCAN, with Bader's analysis of the density", "program": "our DFT code", "known_error": "In our tests on over 100 crystals, our DFT code's and VASP's mean charges of an element differed by 0.01 e in the median, and by about 0.3 e at most, in perchlorates, where our DFT code's match a calculation with all the electrons."}, "notes": ["Sites are numbered by element in the order of the structure's list, and are given only where an element's atoms differ by 0.05 e or more.", "A Bader charge is not an oxidation state: in a salt it's usually smaller, and in an alloy it also counts how the atoms share the space.", "Our own script averages the atoms' charges, and gives any maximum of the density on a bond between two like atoms of a non-metal or metalloid to those atoms.", "Electrons between the atoms, as in an electride, count as an atom's unless the density has a maximum there.", "The remaining notes are on the crystal's structure and ground state.", "r²SCAN puts the magnetic metals Cr, Fe and Co too low in energy beside many of their compounds, so one that has been made can seem unstable, most of all where that element is among its competing phases.", "r²SCAN can give a metal moments that are too large, or that the real one lacks, and can choose the wrong order."], "values": {"mean_charges_e": {"Cr": 1.03, "Pd": -0.27, "Ag": 0.14}, "charges_of_unlike_sites_e": {"Pd1": -0.33, "Pd2": -0.09, "Pd3": -0.31, "Pd4": -0.34, "Pd5": -0.21}, "mean_basin_volumes_Å3": {"Cr": 10.7, "Pd": 16.0, "Ag": 15.0}}, "structure": {"cell": {"a": 3.91, "c": 15.615}, "sites": [["Cr", "1a", 0, 0, 0], ["Cr", "2g", 0, 0, 0.2485], ["Pd", "1c", 0.5, 0.5, 0], ["Pd", "1d", 0.5, 0.5, 0.5], ["Pd", "2h", 0.5, 0.5, 0.2469], ["Pd", "4i", 0, 0.5, 0.124], ["Pd", "4i", 0, 0.5, 0.3699], ["Ag", "1b", 0, 0, 0.5]], "relaxed_in": "r²SCAN", "starting_structure": "a calculated one from the Alexandria database"}, "ground_state": {"method": "r²SCAN", "program": "our DFT code", "energy_above_hull_meV_per_atom": 4, "magnetic_order": "antiferromagnetic"}, "run_times": {"this_property": ["Our DFT code, r²SCAN single point with Bader charges (32 atoms, 324 k-points, spin-polarised): 3.1 min on 16 vCPUs (AMD EPYC)."]}}